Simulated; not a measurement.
{"material": "amorphous B₀.₆Ba₀.₄O₁.₁₁N₀.₁₂ on Si", "family": "amorphous insulators on silicon, germanium and other cubic channels", "design": {"channel": "Si", "host": "B", "guest": "Ba", "share": 0.4, "nitrogen": 0.1}, "what": "one periodic stack of amorphous B₀.₆Ba₀.₄O₁.₁₁N₀.₁₂ and Si(001), with two interfaces", "formula": "Ba23B35N9O78Si88", "method": "A stack is periodic, with two abrupt interfaces on Si(001), and has no native oxide, interlayer, hydrogen or fixed charge. The insulator has just enough extra anions to take the electrons of the faces' cut bonds. The insulator was melted and quenched between the faces by the learned potential PET-MAD, with every mass set to 25 u, under restraints that keep the channel whole, its back bonds free of anions, the anions apart and the film unpolarised. Then r²SCAN relaxed it for up to about eight steps at one k-point, with the channel's inner planes held, and lined up the two sides by the potentials at their atoms. The insulator's edges are medians over 6 cells of the glass alone, which PET-MAD quenched and r²SCAN relaxed. They are from PBE0 with 1/ε∞ of exact exchange, in one snapshot of PET-MAD's zero-point and 300 K vibrations. The channel's edges are HSE06's at r²SCAN's lattice, with the valence edge raised as spin–orbit coupling raises r²SCAN's. The code is our DFT code, but for the channel's lattice and spin–orbit shift and the glass's ε∞, which are VASP's.", "check_against_measurements": {"summary": "This method failed its check, against internal photoemission from one group on 12 channels and photoemission from seven groups on silicon. Between channels, a change in the insulator's conduction edge over the channel's valence edge was 0.68 eV off (root mean square), where 0.5 was allowed and predicting no change gives 0.70. A change of insulator was 0.69 eV off for electrons, against 0.64, and 0.87 for holes, against 0.92. Without silica, both were about twice as far off as predicting no change. Against internal photoemission, the conduction edges of insulators other than silica lay 0.5 eV too low on silicon, on average, and 0.5 eV too high on germanium. Barriers for holes were 0.7 eV too high on average, and Al₂O₃'s and HfO₂'s on silicon 0.9 to 2.3 eV too high. Nine of the alloy channels weren't compared, SiGe among them. The channel's gap, which the barrier for electrons subtracts, is unchecked, as are the density, the permittivity and the bonds.", "properties": {}}, "caveats": ["The potential feels no long-range field, and it sets where the ions near the interface end up, and so the interface's dipole. Melting eight pairs again in r²SCAN moved their mean barriers by up to 0.7 eV, and the standard errors leave that out.", "A stack has a gap if r²SCAN gives it over 0.3 eV at its one k-point. The others are averaged in, and the mean is unsound if they are the majority.", "By our own rule, a cell is partly crystallised if its cations' strongest Bragg peak is over half a perfect crystal's. Glassy ones have 0.15 to 0.4 of it, and some lie between.", "The hybrid's gaps of these glasses can miss those of real films by about 2 eV either way. Silica's is 9.9 eV against a measured 8.9 (Afanas'ev and Stesmans, 2000)."], "this_stack": {"electron_barrier_ev": 1.105, "hole_barrier_ev": 4.292, "r2scan_gap_at_one_k_point_ev": 1.182}, "mean_of_all_stacks": {"electron_barrier_ev": 1.797, "hole_barrier_ev": 3.6, "percent_with_a_gap": 90.0}, "partly_crystallised": false, "strongest_bragg_peak_of_the_cations": 0.137, "mean_atom_of_the_channel_faces": {"bonds_to_insulator_anions": 2.0, "bonds_to_insulator_cations": 0.125, "bonds_along_the_face": 0.0, "share_with_under_four_bonds": 0.0}, "largest_force_left_ev_angstrom": 0.177, "quench_ps": 13.8, "structure_from_learned_potential": {"lattice_angstrom": [[10.88, 0.0, 0.0], [0.0, 10.88, 0.0], [0.0, 0.0, 38.994]], "sites_fractional": [["Si", 0.0212, 0.0215, 0.3499], ["Si", 0.2319, 0.2276, 0.3503], ["Si", 0.967, 0.4689, 0.348], ["Si", 0.2674, 0.7717, 0.3469], ["Si", 0.4753, 0.9784, 0.3475], ["Si", 0.7622, 0.2553, 0.3487], ["Si", 0.5061, 0.5101, 0.3522], ["Si", 0.7199, 0.7188, 0.346], ["Si", 0.1262, 0.3747, 0.3159], ["Si", 0.3703, 0.1227, 0.3138], ["Si", 0.1245, 0.8796, 0.3138], ["Si", 0.3786, 0.6261, 0.3142], ["Si", 0.6204, 0.373, 0.316], ["Si", 0.8784, 0.1238, 0.3136], ["Si", 0.6237, 0.8749, 0.3141], ["Si", 0.8713, 0.6195, 0.3134], ["Si", 0.0018, 0.2516, 0.2793], ["Si", 0.2485, 0.9997, 0.2781], ["Si", 0.9992, 0.7496, 0.28], ["Si", 0.2502, 0.5008, 0.2804], ["Si", 0.4988, 0.2493, 0.28], ["Si", 0.7514, 0.9994, 0.2796], ["Si", 0.5004, 0.7496, 0.2786], ["Si", 0.7449, 0.4945, 0.2791], ["Si", 0.125, 0.125, 0.2441], ["Si", 0.375, 0.375, 0.2441], ["Si", 0.125, 0.625, 0.2441], ["Si", 0.375, 0.875, 0.2441], ["Si", 0.625, 0.125, 0.2441], ["Si", 0.875, 0.375, 0.2441], ["Si", 0.625, 0.625, 0.2441], ["Si", 0.875, 0.875, 0.2441], ["Si", 0.0, 0.0, 0.2093], ["Si", 0.25, 0.25, 0.2093], ["Si", 0.0, 0.5, 0.2093], ["Si", 0.25, 0.75, 0.2093], ["Si", 0.5, 0.0, 0.2093], ["Si", 0.75, 0.25, 0.2093], ["Si", 0.5, 0.5, 0.2093], ["Si", 0.75, 0.75, 0.2093], ["Si", 0.125, 0.375, 0.1744], ["Si", 0.375, 0.125, 0.1744], ["Si", 0.125, 0.875, 0.1744], ["Si", 0.375, 0.625, 0.1744], ["Si", 0.625, 0.375, 0.1744], ["Si", 0.875, 0.125, 0.1744], ["Si", 0.625, 0.875, 0.1744], ["Si", 0.875, 0.625, 0.1744], ["Si", 0.0, 0.25, 0.1395], ["Si", 0.25, 0.0, 0.1395], ["Si", 0.0, 0.75, 0.1395], ["Si", 0.25, 0.5, 0.1395], ["Si", 0.5, 0.25, 0.1395], ["Si", 0.75, 0.0, 0.1395], ["Si", 0.5, 0.75, 0.1395], ["Si", 0.75, 0.5, 0.1395], ["Si", 0.125, 0.125, 0.1046], ["Si", 0.375, 0.375, 0.1046], ["Si", 0.125, 0.625, 0.1046], ["Si", 0.375, 0.875, 0.1046], ["Si", 0.625, 0.125, 0.1046], ["Si", 0.875, 0.375, 0.1046], ["Si", 0.625, 0.625, 0.1046], ["Si", 0.875, 0.875, 0.1046], ["Si", 0.9999, 0.9987, 0.0678], ["Si", 0.2526, 0.2499, 0.0691], ["Si", 0.9941, 0.5021, 0.07], ["Si", 0.2515, 0.7525, 0.0699], ["Si", 0.499, 0.9965, 0.0685], ["Si", 0.7511, 0.2516, 0.07], ["Si", 0.4989, 0.4982, 0.0689], ["Si", 0.7488, 0.7542, 0.069], ["Si", 0.1215, 0.3784, 0.0365], ["Si", 0.3764, 0.122, 0.0327], ["Si", 0.1373, 0.8775, 0.0327], ["Si", 0.3766, 0.631, 0.0351], ["Si", 0.632, 0.3775, 0.0344], ["Si", 0.8735, 0.1315, 0.0336], ["Si", 0.6187, 0.8694, 0.0321], ["Si", 0.8705, 0.6263, 0.0341], ["Si", 0.0224, 0.2395, 0.9992], ["Si", 0.2354, 0.0248, 0.9937], ["Si", 0.026, 0.7287, 0.0027], ["Si", 0.2279, 0.5235, 0.0038], ["Si", 0.5248, 0.2311, 0.0014], ["Si", 0.7246, 0.0243, 0.0008], ["Si", 0.5138, 0.721, 0.9947], ["Si", 0.7258, 0.5247, 0.997], ["B", 0.8678, 0.3575, 0.8677], ["O", 0.6574, 0.1037, 0.6519], ["O", 0.8852, 0.2377, 0.8855], ["Ba", 0.6095, 0.4586, 0.9211], ["O", 0.2077, 0.7179, 0.3813], ["Ba", 0.0187, 0.0568, 0.9302], ["O", 0.9925, 0.9064, 0.5203], ["O", 0.5298, 0.0384, 0.3826], ["N", 0.1686, 0.439, 0.7191], ["O", 0.9916, 0.0853, 0.6711], ["Ba", 0.1235, 0.7454, 0.8378], ["B", 0.5796, 0.4412, 0.7101], ["B", 0.2345, 0.9156, 0.4762], ["O", 0.4819, 0.4949, 0.859], ["O", 0.6342, 0.7026, 0.8994], ["O", 0.9643, 0.9643, 0.3841], ["O", 0.5423, 0.8678, 0.6218], ["O", 0.9963, 0.2816, 0.9606], ["B", 0.2392, 0.3806, 0.8357], ["O", 0.2957, 0.2685, 0.3861], ["B", 0.379, 0.9563, 0.842], ["O", 0.4517, 0.4873, 0.7057], ["O", 0.2585, 0.0077, 0.9531], ["O", 0.108, 0.1883, 0.8786], ["O", 0.9371, 0.7049, 0.8787], ["O", 0.6492, 0.075, 0.4323], ["O", 0.3488, 0.3267, 0.8432], ["B", 0.5113, 0.5774, 0.685], ["O", 0.5144, 0.4992, 0.4553], ["O", 0.5131, 0.3116, 0.488], ["B", 0.2828, 0.415, 0.5845], ["Ba", 0.3929, 0.6941, 0.421], ["O", 0.2677, 0.4679, 0.6133], ["Ba", 0.1518, 0.0149, 0.558], ["Ba", 0.4651, 0.9052, 0.692], ["N", 0.9797, 0.3506, 0.8473], ["Ba", 0.7158, 0.0423, 0.8523], ["O", 0.4834, 0.5261, 0.7992], ["O", 0.4687, 0.6735, 0.6688], ["Ba", 0.5209, 0.4808, 0.5349], ["O", 0.6003, 0.4987, 0.6044], ["B", 0.3654, 0.3733, 0.9527], ["O", 0.6338, 0.5326, 0.6879], ["O", 0.2866, 0.4443, 0.9721], ["O", 0.7882, 0.4431, 0.8752], ["B", 0.9916, 0.7624, 0.5862], ["B", 0.9253, 0.4806, 0.7827], ["O", 0.9817, 0.0528, 0.6071], ["B", 0.3761, 0.8869, 0.778], ["O", 0.3299, 0.867, 0.4584], ["Ba", 0.3557, 0.1461, 0.9007], ["O", 0.3628, 0.3752, 0.9189], ["O", 0.625, 0.1275, 0.9852], ["B", 0.4388, 0.5687, 0.8302], ["O", 0.1734, 0.4766, 0.8499], ["B", 0.8862, 0.9281, 0.8021], ["O", 0.1142, 0.8692, 0.4683], ["O", 0.8773, 0.7396, 0.5853], ["B", 0.0075, 0.2499, 0.8705], ["O", 0.9144, 0.3356, 0.4282], ["O", 0.7963, 0.4691, 0.9639], ["B", 0.9116, 0.8269, 0.8815], ["N", 0.8668, 0.3587, 0.3648], ["B", 0.4619, 0.3674, 0.8574], ["O", 0.958, 0.4269, 0.7508], ["Ba", 0.9877, 0.4925, 0.9308], ["Ba", 0.9166, 0.9986, 0.7292], ["O", 0.125, 0.1267, 0.3604], ["B", 0.6781, 0.656, 0.3985], ["Ba", 0.6348, 0.345, 0.7923], ["O", 0.1427, 0.0821, 0.7451], ["O", 0.3278, 0.1128, 0.7072], ["O", 0.7681, 0.756, 0.9461], ["O", 0.2462, 0.008, 0.4993], ["B", 0.0708, 0.425, 0.8274], ["O", 0.6162, 0.3526, 0.7292], ["B", 0.9859, 0.0709, 0.6389], ["B", 0.5755, 0.1551, 0.6275], ["Ba", 0.7383, 0.6512, 0.8378], ["O", 0.804, 0.9581, 0.9679], ["O", 0.457, 0.2959, 0.9675], ["B", 0.92, 0.3915, 0.3991], ["Ba", 0.9999, 0.7496, 0.4134], ["O", 0.5157, 0.0798, 0.6048], ["B", 0.4894, 0.8366, 0.5472], ["O", 0.9975, 0.8793, 0.7914], ["O", 0.546, 0.2828, 0.8645], ["Ba", 0.3378, 0.7154, 0.6088], ["N", 0.7331, 0.9067, 0.6833], ["B", 0.4994, 0.954, 0.6004], ["O", 0.118, 0.1221, 0.9946], ["B", 0.2574, 0.0328, 0.6381], ["Ba", 0.3073, 0.5772, 0.7588], ["Ba", 0.7063, 0.7098, 0.6371], ["O", 0.9919, 0.5019, 0.3898], ["N", 0.3702, 0.9582, 0.8046], ["O", 0.8677, 0.0547, 0.7969], ["N", 0.4278, 0.454, 0.3843], ["Ba", 0.1211, 0.0786, 0.815], ["O", 0.023, 0.5172, 0.804], ["Ba", 0.2905, 0.3291, 0.6703], ["B", 0.6226, 0.5665, 0.4613], ["O", 0.1058, 0.7811, 0.5875], ["B", 0.0653, 0.4302, 0.7347], ["O", 0.4857, 0.9726, 0.8604], ["O", 0.7677, 0.7414, 0.3874], ["O", 0.3062, 0.3713, 0.5555], ["O", 0.9614, 0.8041, 0.9692], ["B", 0.3805, 0.3509, 0.4006], ["N", 0.5995, 0.5991, 0.984], ["O", 0.3669, 0.6663, 0.8351], ["O", 0.2705, 0.9435, 0.8603], ["O", 0.2393, 0.14, 0.6275], ["O", 0.7934, 0.86, 0.8162], ["O", 0.4109, 0.317, 0.4344], ["O", 0.8993, 0.8727, 0.4658], ["B", 0.7013, 0.0026, 0.6657], ["O", 0.1635, 0.3356, 0.8102], ["O", 0.2809, 0.9229, 0.6466], ["O", 0.8082, 0.4926, 0.7908], ["N", 0.5546, 0.2826, 0.6281], ["Ba", 0.7698, 0.7902, 0.5173], ["O", 0.4453, 0.7894, 0.9642], ["O", 0.6748, 0.5833, 0.4914], ["O", 0.4721, 0.7144, 0.5526], ["N", 0.6142, 0.6194, 0.3674], ["B", 0.8417, 0.8383, 0.9623], ["B", 0.4826, 0.3713, 0.4597], ["O", 0.9857, 0.9216, 0.8736], ["O", 0.3786, 0.8697, 0.3601], ["B", 0.2359, 0.0982, 0.7266], ["B", 0.0017, 0.8858, 0.4863], ["O", 0.3777, 0.8201, 0.7508], ["Ba", 0.405, 0.7839, 0.9031], ["O", 0.5614, 0.8918, 0.5237], ["O", 0.1198, 0.6195, 0.9858], ["B", 0.5814, 0.392, 0.6169], ["Ba", 0.884, 0.1042, 0.4342], ["O", 0.7062, 0.173, 0.3807], ["O", 0.7884, 0.8593, 0.8936], ["B", 0.7237, 0.7697, 0.9129], ["B", 0.6269, 0.0956, 0.3994], ["O", 0.6622, 0.6374, 0.4325], ["Ba", 0.469, 0.0664, 0.4798], ["O", 0.4267, 0.9203, 0.5719]]}, "structure_after_r2scan": {"lattice_angstrom": [[10.88, 0.0, 0.0], [0.0, 10.88, 0.0], [0.0, 0.0, 38.994]], "sites_fractional": [["Si", 0.0239, 0.026, 0.3492], ["Si", 0.2335, 0.2302, 0.3504], ["Si", 0.9678, 0.4719, 0.3481], ["Si", 0.2678, 0.7751, 0.3463], ["Si", 0.4763, 0.9802, 0.3473], ["Si", 0.7642, 0.2585, 0.3482], ["Si", 0.5074, 0.5119, 0.3516], ["Si", 0.721, 0.7223, 0.3449], ["Si", 0.1273, 0.3776, 0.3165], ["Si", 0.3711, 0.1251, 0.314], ["Si", 0.125, 0.8822, 0.3135], ["Si", 0.3788, 0.6278, 0.3144], ["Si", 0.6209, 0.3742, 0.3162], ["Si", 0.8794, 0.1269, 0.3136], ["Si", 0.6243, 0.8779, 0.3139], ["Si", 0.8724, 0.6212, 0.3133], ["Si", 0.0035, 0.2535, 0.2792], ["Si", 0.2501, 0.0013, 0.2779], ["Si", 0.0003, 0.7509, 0.2796], ["Si", 0.2512, 0.5019, 0.2801], ["Si", 0.4998, 0.2502, 0.2798], ["Si", 0.7531, 0.0014, 0.2793], ["Si", 0.5006, 0.7503, 0.2785], ["Si", 0.7456, 0.4951, 0.2789], ["Si", 0.125, 0.125, 0.2441], ["Si", 0.375, 0.375, 0.2441], ["Si", 0.125, 0.625, 0.2441], ["Si", 0.375, 0.875, 0.2441], ["Si", 0.625, 0.125, 0.2441], ["Si", 0.875, 0.375, 0.2441], ["Si", 0.625, 0.625, 0.2441], ["Si", 0.875, 0.875, 0.2441], ["Si", 0.0, 0.0, 0.2093], ["Si", 0.25, 0.25, 0.2093], ["Si", 0.0, 0.5, 0.2093], ["Si", 0.25, 0.75, 0.2093], ["Si", 0.5, 0.0, 0.2093], ["Si", 0.75, 0.25, 0.2093], ["Si", 0.5, 0.5, 0.2093], ["Si", 0.75, 0.75, 0.2093], ["Si", 0.125, 0.375, 0.1744], ["Si", 0.375, 0.125, 0.1744], ["Si", 0.125, 0.875, 0.1744], ["Si", 0.375, 0.625, 0.1744], ["Si", 0.625, 0.375, 0.1744], ["Si", 0.875, 0.125, 0.1744], ["Si", 0.625, 0.875, 0.1744], ["Si", 0.875, 0.625, 0.1744], ["Si", 0.0, 0.25, 0.1395], ["Si", 0.25, 0.0, 0.1395], ["Si", 0.0, 0.75, 0.1395], ["Si", 0.25, 0.5, 0.1395], ["Si", 0.5, 0.25, 0.1395], ["Si", 0.75, 0.0, 0.1395], ["Si", 0.5, 0.75, 0.1395], ["Si", 0.75, 0.5, 0.1395], ["Si", 0.125, 0.125, 0.1046], ["Si", 0.375, 0.375, 0.1046], ["Si", 0.125, 0.625, 0.1046], ["Si", 0.375, 0.875, 0.1046], ["Si", 0.625, 0.125, 0.1046], ["Si", 0.875, 0.375, 0.1046], ["Si", 0.625, 0.625, 0.1046], ["Si", 0.875, 0.875, 0.1046], ["Si", 0.0015, 0.997, 0.0682], ["Si", 0.2546, 0.2469, 0.0691], ["Si", 0.9973, 0.4991, 0.0704], ["Si", 0.2515, 0.7513, 0.0702], ["Si", 0.4998, 0.9958, 0.0693], ["Si", 0.7519, 0.2497, 0.0703], ["Si", 0.4996, 0.4964, 0.0696], ["Si", 0.7521, 0.7514, 0.0696], ["Si", 0.1245, 0.3751, 0.0366], ["Si", 0.3764, 0.1171, 0.0327], ["Si", 0.1359, 0.8751, 0.0326], ["Si", 0.3775, 0.6292, 0.0362], ["Si", 0.63, 0.3731, 0.035], ["Si", 0.8745, 0.1273, 0.0344], ["Si", 0.6216, 0.8683, 0.0343], ["Si", 0.8708, 0.6195, 0.0348], ["Si", 0.0234, 0.2332, 0.0012], ["Si", 0.2355, 0.0189, 0.9938], ["Si", 0.024, 0.7239, 0.0042], ["Si", 0.2318, 0.5211, 0.0047], ["Si", 0.5256, 0.2256, 0.0021], ["Si", 0.726, 0.0185, 0.0025], ["Si", 0.5171, 0.7235, 0.9984], ["Si", 0.7225, 0.519, 0.9984], ["B", 0.87, 0.3856, 0.8684], ["O", 0.6765, 0.1354, 0.6425], ["O", 0.8835, 0.2735, 0.8898], ["Ba", 0.6141, 0.5125, 0.9203], ["O", 0.2084, 0.7217, 0.3811], ["Ba", 0.9978, 0.0651, 0.9309], ["O", 0.0013, 0.8988, 0.521], ["O", 0.5315, 0.0403, 0.3826], ["N", 0.1834, 0.4354, 0.7205], ["O", 0.0161, 0.0811, 0.6714], ["Ba", 0.121, 0.7555, 0.8318], ["B", 0.6043, 0.4445, 0.7023], ["B", 0.241, 0.9106, 0.4762], ["O", 0.4934, 0.5084, 0.8499], ["O", 0.6233, 0.7472, 0.8935], ["O", 0.966, 0.9689, 0.3836], ["O", 0.5498, 0.893, 0.621], ["O", 0.9915, 0.2755, 0.9625], ["B", 0.2431, 0.3931, 0.839], ["O", 0.2994, 0.2718, 0.3863], ["B", 0.3527, 0.9688, 0.8454], ["O", 0.4749, 0.4874, 0.6981], ["O", 0.2594, 0.0009, 0.9526], ["O", 0.1014, 0.2096, 0.8826], ["O", 0.9251, 0.7509, 0.8679], ["O", 0.6535, 0.077, 0.4318], ["O", 0.3531, 0.3401, 0.8471], ["B", 0.5333, 0.5899, 0.6822], ["O", 0.5177, 0.5047, 0.4555], ["O", 0.5101, 0.3211, 0.4894], ["B", 0.2734, 0.456, 0.5879], ["Ba", 0.3961, 0.6952, 0.4181], ["O", 0.2547, 0.4861, 0.6189], ["Ba", 0.1581, 0.0093, 0.5566], ["Ba", 0.4765, 0.925, 0.6929], ["N", 0.9766, 0.3612, 0.8463], ["Ba", 0.6813, 0.0693, 0.8525], ["O", 0.5094, 0.5148, 0.7896], ["O", 0.488, 0.6947, 0.6715], ["Ba", 0.5228, 0.4992, 0.5326], ["O", 0.5692, 0.5305, 0.6078], ["B", 0.3823, 0.3851, 0.9539], ["O", 0.6568, 0.5489, 0.6841], ["O", 0.2932, 0.4507, 0.9714], ["O", 0.7994, 0.4794, 0.8751], ["B", 0.0056, 0.7596, 0.585], ["B", 0.9395, 0.4891, 0.7828], ["O", 0.9828, 0.025, 0.6093], ["B", 0.3704, 0.8993, 0.7803], ["O", 0.3391, 0.8653, 0.4592], ["Ba", 0.3349, 0.1717, 0.9044], ["O", 0.396, 0.3995, 0.9201], ["O", 0.6264, 0.1213, 0.9863], ["B", 0.4496, 0.5609, 0.8181], ["O", 0.1718, 0.4846, 0.8536], ["B", 0.8508, 0.9574, 0.7994], ["O", 0.1227, 0.8593, 0.4693], ["O", 0.891, 0.7389, 0.585], ["B", 0.0019, 0.2712, 0.8732], ["O", 0.9042, 0.3507, 0.4296], ["O", 0.7855, 0.4616, 0.9642], ["B", 0.899, 0.8705, 0.8739], ["N", 0.8681, 0.3613, 0.3652], ["B", 0.4772, 0.3796, 0.8498], ["O", 0.9774, 0.4144, 0.7543], ["Ba", 0.9838, 0.4848, 0.938], ["Ba", 0.9126, 0.0213, 0.7291], ["O", 0.126, 0.131, 0.3616], ["B", 0.6806, 0.6594, 0.3972], ["Ba", 0.6726, 0.3381, 0.784], ["O", 0.1407, 0.0932, 0.7474], ["O", 0.3263, 0.1196, 0.7094], ["O", 0.7704, 0.7592, 0.9388], ["O", 0.2484, 0.007, 0.4987], ["B", 0.0754, 0.4337, 0.8289], ["O", 0.6448, 0.3521, 0.7191], ["B", 0.9986, 0.0549, 0.6401], ["B", 0.5729, 0.1814, 0.6247], ["Ba", 0.7315, 0.6689, 0.8326], ["O", 0.8021, 0.9463, 0.9697], ["O", 0.4546, 0.2921, 0.969], ["B", 0.9155, 0.4004, 0.3995], ["Ba", 0.0019, 0.757, 0.4112], ["O", 0.5026, 0.1025, 0.6057], ["B", 0.4999, 0.8589, 0.5466], ["O", 0.9613, 0.9057, 0.7883], ["O", 0.5668, 0.2967, 0.8498], ["Ba", 0.3578, 0.7242, 0.6081], ["N", 0.7309, 0.9471, 0.681], ["B", 0.499, 0.9757, 0.5998], ["O", 0.1195, 0.118, 0.9934], ["B", 0.2606, 0.0329, 0.6382], ["Ba", 0.3355, 0.5927, 0.7515], ["Ba", 0.7192, 0.7413, 0.6348], ["O", 0.9905, 0.5079, 0.39], ["N", 0.3481, 0.9621, 0.8079], ["O", 0.8352, 0.0851, 0.7934], ["N", 0.4326, 0.4581, 0.3851], ["Ba", 0.0949, 0.0936, 0.8183], ["O", 0.0327, 0.5281, 0.8049], ["Ba", 0.2945, 0.3276, 0.6695], ["B", 0.6265, 0.5731, 0.4602], ["O", 0.1204, 0.7759, 0.5865], ["B", 0.0834, 0.4224, 0.7376], ["O", 0.4541, 0.0025, 0.8643], ["O", 0.7689, 0.7466, 0.3865], ["O", 0.3009, 0.4378, 0.5573], ["O", 0.9545, 0.7856, 0.9692], ["B", 0.3838, 0.3549, 0.4005], ["N", 0.6061, 0.6076, 0.9853], ["O", 0.3579, 0.6432, 0.8167], ["O", 0.2445, 0.9452, 0.8624], ["O", 0.2371, 0.1382, 0.627], ["O", 0.7569, 0.8924, 0.8138], ["O", 0.4135, 0.3211, 0.435], ["O", 0.9087, 0.8881, 0.4658], ["B", 0.7073, 0.038, 0.6606], ["O", 0.1692, 0.3456, 0.8133], ["O", 0.2904, 0.9255, 0.6475], ["O", 0.8219, 0.5126, 0.7869], ["N", 0.5419, 0.3064, 0.6279], ["Ba", 0.771, 0.8034, 0.5139], ["O", 0.4495, 0.7956, 0.968], ["O", 0.6776, 0.5936, 0.4905], ["O", 0.4921, 0.7363, 0.5528], ["N", 0.6161, 0.6226, 0.3666], ["B", 0.8392, 0.8286, 0.9607], ["B", 0.4834, 0.3779, 0.46], ["O", 0.966, 0.9703, 0.866], ["O", 0.3794, 0.8721, 0.3605], ["B", 0.2339, 0.107, 0.7289], ["B", 0.011, 0.8862, 0.4864], ["O", 0.3844, 0.8431, 0.7513], ["Ba", 0.3863, 0.8167, 0.9119], ["O", 0.5679, 0.9187, 0.5235], ["O", 0.1223, 0.6174, 0.9874], ["B", 0.5603, 0.4195, 0.618], ["Ba", 0.8884, 0.1168, 0.4309], ["O", 0.7078, 0.1758, 0.3803], ["O", 0.7857, 0.8983, 0.8928], ["B", 0.7204, 0.8001, 0.908], ["B", 0.6298, 0.0974, 0.3987], ["O", 0.6671, 0.6392, 0.4314], ["Ba", 0.466, 0.0757, 0.4742], ["O", 0.4296, 0.9384, 0.5715]]}, "definitions": "The barrier for holes is the channel's valence edge less the insulator's, and that for electrons is the insulator's conduction edge less the channel's. By our own rule, the glass's valence edge passes over one filled level for every 20 anions, which in oxides usually puts it 0.2 to 0.7 eV under the highest, and with nitrogen can put it further. Its conduction edge passes over up to as many empty levels that are spread over fewer than ten atoms.", "run_times": ["r²SCAN and HSE06 on the channel's crystal in our DFT code (8 atoms): 26 s on 16 vCPUs (Intel Xeon).", "melt, quench and vibrations of the glass with PET-MAD, 6 runs (112 atoms): 2,874 to 3,070 s each on 4 vCPUs (AMD EPYC).", "r²SCAN relaxation of the glass in our DFT code, 6 runs (112 atoms): 888 to 1,437 s each on 16 vCPUs (Intel Xeon).", "levels of the glass in our DFT code, once with HSE06 and twice with dielectric-dependent PBE0, 6 runs (112 atoms): 399 to 1,462 s each on 16 vCPUs (Intel Xeon).", "melt and quench of the insulator on the channel with PET-MAD, 10 runs (233 atoms): 581 to 1,545 s each on 16 vCPUs (AMD EPYC, Intel Xeon).", "r²SCAN relaxation of the stack in our DFT code, 10 runs (233 atoms): 150 to 557 s each on 16 vCPUs (AMD EPYC, Intel Xeon)."]}